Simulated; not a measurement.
{"formula": "Pd3Cu3Ag", "space_group": "P6_3/m", "property": "relaxed structure and formation energy", "method": {"name": "r²SCAN", "program": "dft", "known_error": "On alloys and other crystals with few anions or none in our tests, it missed measured formation enthalpies by 0.05 eV per atom and volumes by 1.5% on average. Its competing phases and elements may have used any of our builds. Put on one zero, their energies agreed within 0.13 meV per atom in nine of ten, but about one magnetic run in fifty ended in another state."}, "notes": ["A learned potential took the relaxation's first steps, and DFT finished it. No distortion of lower symmetry was looked for, except any that an order of spins or orbitals brings, so the crystal may be unstable against one.", "The hull is built from a list of measured and predicted phases of these elements, in the same method. Most of those were relaxed by a learned potential and then loosely by DFT, which in a few left the potential's cell as it was.", "In our tests the cohesive energies of 22 transition metals missed by 0.4 eV per atom on average, and a compound carries its elements' errors in proportion.", "The states at the Fermi level are averaged over about 0.1 eV.", "The formation energy is relative to fcc Pd (ferromagnetic in r²SCAN, unlike the real metal; the moments lower that metal by about 10 meV per Pd atom), fcc Cu and fcc Ag.", "Our list of phases has no other structure of this formula, so none was compared."], "structure": {"cell": {"a": 7.12, "c": 4.421}, "sites": [["Pd", "6h", 0.0315, 0.2407, 0.25], ["Cu", "6h", 0.4761, 0.3804, 0.25], ["Ag", "2c", "1/3", "2/3", 0.25]], "relaxed_in": "r²SCAN", "before_relaxation": {"source": "a calculated one from the Alexandria database", "space_group": "P6_3/m", "cell": {"a": 7.217, "c": 4.472}, "sites": [["Pd", "6h", 0.0324, 0.24, 0.25], ["Cu", "6h", 0.4753, 0.3803, 0.25], ["Ag", "2c", "1/3", "2/3", 0.25]]}}, "values": {"formation_energy_eV_per_atom": -0.042, "energy_above_hull_meV_per_atom": 71, "cohesive_energy_eV_per_atom": 3.88, "band_gap_eV": 0.0, "states_at_fermi_level_per_eV_per_atom": 0.47, "unenhanced_sommerfeld_coefficient_mJ_per_K2_per_mol_of_atoms": 1.1, "density_g_per_cm3": 10.57, "volume_Å3_per_atom": 13.87, "magnetic_order": "none", "dimensions_of_bonding": 3, "is_polar": false, "nearest_neighbours_Å": {"Pd–Cu": 2.58, "Cu–Ag": 2.69}, "neighbours": {"Pd": "5 Cu at 2.58 to 2.80 Å, 1 Ag at 2.70 Å and 6 Pd (4 at 2.74 and 2 at 2.79 Å) [anticuboctahedron]", "Cu": "5 Pd at 2.58 to 2.80 Å, 4 Cu (2 at 2.69 and 2 at 2.71 Å) and 3 Ag (1 at 2.69 and 2 at 2.70 Å) [anticuboctahedron]", "Ag": "9 Cu (3 at 2.69 and 6 at 2.70 Å) and 3 Pd at 2.70 Å [anticuboctahedron]"}, "lowest_mixture_of_other_formulas": [{"formula": "PdCu", "space_group": "Pm-3m", "share_of_atoms": 0.476, "formation_energy_eV_per_atom": -0.124, "structure_is_from": "the Materials Project"}, {"formula": "Pd3Cu4", "space_group": "R-3", "share_of_atoms": 0.333, "formation_energy_eV_per_atom": -0.121, "structure_is_from": "Alexandria"}, {"formula": "PdAg3", "space_group": "P4/mmm", "share_of_atoms": 0.191, "formation_energy_eV_per_atom": -0.075, "structure_is_by_analogy": true}], "energy_above_that_mixture_meV_per_atom": 71}, "notes_on_the_results": {"notes": ["No lower state came from starting with parallel spins."]}, "run_times": {"relaxation_and_ground_state": ["The learned potential PET-MAD, first guess at the structure, which DFT may not use (14 atoms): 14 s on 4 vCPUs (AMD EPYC).", "r²SCAN single point, 5 runs (14 atoms): from 19 s (200 k-points, light settings) to 61 s (539 k-points) on 4 vCPUs (Intel Xeon), summing to 3.0 min.", "r²SCAN relaxation, 2 runs (14 atoms): 13 s (539 k-points, 4 steps) and 17 s (243 k-points, 5 steps) on 16 vCPUs (Intel Xeon).", "r²SCAN single point with band energies (14 atoms, 324 k-points, bands at 146 k-points): 24 s on 16 vCPUs (Intel Xeon).", "Together these used 27 vCPU-minutes."]}}